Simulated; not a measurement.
{"material": "monolayer SnSe on Ag(111)", "family": "contacts to monolayer semiconductors", "design": {"channel": "SnSe", "contact": "Ag", "face": null}, "system": "monolayer SnSe on Ag(111)", "channel": "SnSe", "contact": "Ag", "contact_structure": "fcc", "contact_face": "(111)", "method": "One unstrained sheet on a slab of the contact, relaxed in r²SCAN+rVV10 by our DFT code, with 0.1 eV of Gaussian smearing, from a structure that the learned potential PET-MAD had chosen and relaxed. The free sheet's HSE06 band edges, with spin–orbit shifts from r²SCAN in VASP, are placed by the electrostatic potential at the sheet's innermost atoms. The values are the cells' weighted mean.", "check_against_measurements": {"summary": "Against published spectra of 18 monolayers on clean conductors (such as those of Bruix et al.), hole barriers were 0.20 eV off (root mean square, and 0.64 at worst), and the change from one channel to another 0.13 eV off, while three monolayer transistors' electron barriers (Xing et al. and Liu et al.) were 0.16 to 0.63 eV under the calculated ones. The change from one contact to another is much less sure: in those spectra it was 0.23 eV off, no better than predicting no change (0.20), and in devices, mostly of thicker flakes that were calculated as one sheet, it was 0.34 eV off against 0.42, a gain that rests on one laboratory's series, with only 5 of 14 large calculated changes measured at half their size or more. One more measured contact gave no result, as its relaxation didn't settle. A later comparison, with one spectrum each of MoSSe, WSSe, PtTe₂, phosphorene, arsenene and PbI₂ (such as that of Sakano et al.), was worse: their hole barriers were 0.38 eV off (0.73 for phosphorene), and a change of channel 0.41 eV, against 0.73 for predicting none. Beyond those, only the dichalcogenides of Mo and W, PtSe₂, InSe and GaSe were compared. The other properties, the metallic compounds and most of the other contacts weren't.", "properties": {"electron barrier": {"bar": "missed, with an error of 0.23 eV in a change of contact in spectra, against 0.20 for predicting no change, though it met the bar in devices and, over all the spectra, for a change of channel", "least_change_taken_as_resolved": "0.45 eV"}, "hole barrier": {"bar": "missed, with an error of 0.23 eV in a change of contact in spectra, against 0.20 for predicting no change, though it met the bar in devices and, over all the spectra, for a change of channel", "least_change_taken_as_resolved": "0.45 eV"}}, "failed": {"a barrier's change between two contacts, against spectra": "an error in a change of 0.23 eV, against a bar of 0.40 and 0.20 for predicting no change, though it beat that against devices"}}, "limits": "This is an ideal, clean and static contact to an undoped sheet, unlike a metal that is evaporated straight onto one. The free sheet's edges are moved rigidly, which leaves out the contact's screening of the gap and the mixing of their states. Barriers read from transistors can be far lower. Only pure Fe, Co and Ni have spin, and no charge density wave is looked for, though a contact's free top layer can relax into one. The sheet can shift one thin slab's work function by up to about 0.3 eV.", "caution": "Some of these results are doubtful; see the notes after them.", "definitions": "The electron barrier is the sheet's conduction edge less the Fermi level, and the hole barrier the Fermi level less its valence edge. The spacing is between the two facing planes of atoms. The work of separation parts the two without letting either relax.", "free_sheet": {"structure": "puckered", "lattice_A": [4.163, 4.5], "ionisation_energy_eV": 4.752, "electron_affinity_eV": 3.206}, "values": {"electron_barrier_eV": 0.671, "hole_barrier_eV": 0.874, "work_function_of_slab_underside_eV": 4.527, "vacuum_level_change_on_adding_sheet_eV": -0.396, "rigid_work_of_separation_J_per_m2": 0.865, "spacing_between_outer_planes_A": 2.729}, "cells": [{"contact_thickness": "4 planes", "contact_strains": [0.0016, -0.0251], "area_A2": 112.41, "weight": 0.5, "values": {"electron_barrier_eV": 0.663, "hole_barrier_eV": 0.882, "work_function_of_slab_underside_eV": 4.522, "vacuum_level_change_on_adding_sheet_eV": -0.398, "rigid_work_of_separation_J_per_m2": 0.861, "spacing_between_outer_planes_A": 2.73}, "largest_force_eV_per_A": 0.013, "structure_from_learned_potential": {"cell_A": [[4.163, 9.0, 0.0], [-8.326, 9.0, 0.0], [0.0, 0.0, 26.931]], "symbols": ["Sn", "Sn", "Se", "Se", "Sn", "Sn", "Se", "Se", "Sn", "Sn", "Se", "Se", "Sn", "Sn", "Se", "Se", "Sn", "Sn", "Se", "Se", "Sn", "Sn", "Se", "Se", "Ag", "Ag", "Ag", "Ag", "Ag", "Ag", "Ag", "Ag", "Ag", "Ag", "Ag", "Ag", "Ag", "Ag", "Ag", "Ag", "Ag", "Ag", "Ag", "Ag", "Ag", "Ag", "Ag", "Ag", "Ag", "Ag", "Ag", "Ag", "Ag", "Ag", "Ag", "Ag", "Ag", "Ag", "Ag", "Ag", "Ag", "Ag", "Ag", "Ag", "Ag", "Ag", "Ag", "Ag", "Ag", "Ag", "Ag", "Ag", "Ag", "Ag", "Ag", "Ag", "Ag", "Ag", "Ag", "Ag", "Ag", "Ag", "Ag", "Ag", "Ag", "Ag", "Ag", "Ag"], "positions_A": [[-4.797, 13.457, 16.866], [-2.708, 15.716, 19.913], [-4.779, 13.865, 19.631], [-2.699, 16.063, 17.182], [-4.766, 17.935, 16.934], [-2.693, 20.231, 19.888], [-4.783, 18.376, 19.648], [-2.706, 20.577, 17.147], [-4.78, 22.473, 16.892], [-2.691, 24.711, 19.928], [-4.78, 22.865, 19.637], [-2.681, 25.084, 17.195], [-0.629, 8.886, 16.922], [1.453, 11.239, 19.864], [-0.625, 9.373, 19.621], [1.462, 11.591, 17.116], [-0.639, 13.459, 16.905], [1.443, 15.698, 19.931], [-0.628, 13.845, 19.651], [1.437, 16.038, 17.2], [-0.603, 17.926, 16.874], [1.442, 20.23, 19.868], [-0.624, 18.366, 19.61], [1.45, 20.573, 17.127], [-0.046, 0.032, 14.162], [2.085, 4.532, 14.184], [-0.27, 2.846, 14.172], [1.789, 7.33, 14.228], [-0.539, 5.644, 14.223], [-2.885, 3.959, 14.189], [1.535, 10.165, 14.26], [-0.808, 8.479, 14.142], [-3.13, 6.778, 14.244], [-1.08, 11.269, 14.204], [-3.435, 9.588, 14.21], [-5.761, 7.899, 14.186], [-1.298, 14.095, 14.19], [-3.655, 12.401, 14.195], [-6.022, 10.715, 14.276], [-3.909, 15.212, 14.256], [-3.209, 16.688, 11.811], [-5.291, 12.188, 11.811], [0.694, 1.5, 11.811], [2.775, 6.0, 11.811], [0.434, 4.313, 11.811], [-1.908, 2.625, 11.811], [2.515, 8.813, 11.811], [0.174, 7.125, 11.811], [-2.168, 5.438, 11.811], [-0.087, 9.938, 11.811], [-2.428, 8.25, 11.811], [-4.77, 6.563, 11.811], [-0.347, 12.751, 11.811], [-2.689, 11.063, 11.811], [-5.03, 9.376, 11.811], [-2.949, 13.876, 11.811], [-2.255, 15.376, 9.413], [-4.337, 10.876, 9.413], [-6.678, 9.188, 9.413], [-4.597, 13.688, 9.413], [1.388, 3.0, 9.413], [-0.954, 1.313, 9.413], [3.469, 7.5, 9.413], [1.128, 5.813, 9.413], [-1.214, 4.125, 9.413], [0.867, 8.626, 9.413], [-1.474, 6.938, 9.413], [-3.816, 5.25, 9.413], [0.607, 11.438, 9.413], [-1.735, 9.75, 9.413], [-4.076, 8.063, 9.413], [-1.995, 12.563, 9.413], [-1.301, 14.063, 7.0], [-3.383, 9.563, 7.0], [-5.724, 7.875, 7.0], [-3.643, 12.376, 7.0], [-5.984, 10.688, 7.0], [0.0, 0.0, 7.0], [-3.903, 15.188, 7.0], [2.082, 4.5, 7.0], [-0.26, 2.813, 7.0], [1.821, 7.313, 7.0], [-0.52, 5.625, 7.0], [-2.862, 3.938, 7.0], [1.561, 10.126, 7.0], [-0.781, 8.438, 7.0], [-3.122, 6.75, 7.0], [-1.041, 11.251, 7.0]]}, "structure_after_dft": {"cell_A": [[4.163, 9.0, 0.0], [-8.326, 9.0, 0.0], [0.0, 0.0, 26.931]], "symbols": ["Sn", "Sn", "Se", "Se", "Sn", "Sn", "Se", "Se", "Sn", "Sn", "Se", "Se", "Sn", "Sn", "Se", "Se", "Sn", "Sn", "Se", "Se", "Sn", "Sn", "Se", "Se", "Ag", "Ag", "Ag", "Ag", "Ag", "Ag", "Ag", "Ag", "Ag", "Ag", "Ag", "Ag", "Ag", "Ag", "Ag", "Ag", "Ag", "Ag", "Ag", "Ag", "Ag", "Ag", "Ag", "Ag", "Ag", "Ag", "Ag", "Ag", "Ag", "Ag", "Ag", "Ag", "Ag", "Ag", "Ag", "Ag", "Ag", "Ag", "Ag", "Ag", "Ag", "Ag", "Ag", "Ag", "Ag", "Ag", "Ag", "Ag", "Ag", "Ag", "Ag", "Ag", "Ag", "Ag", "Ag", "Ag", "Ag", "Ag", "Ag", "Ag", "Ag", "Ag", "Ag", "Ag"], "positions_A": [[-4.792, 13.475, 16.864], [-2.7, 15.698, 19.9], [-4.777, 13.854, 19.622], [-2.696, 16.06, 17.175], [-4.759, 17.948, 16.918], [-2.696, 20.216, 19.868], [-4.783, 18.371, 19.636], [-2.704, 20.579, 17.133], [-4.782, 22.477, 16.871], [-2.692, 24.694, 19.892], [-4.778, 22.853, 19.616], [-2.681, 25.08, 17.162], [-0.63, 8.918, 16.912], [1.457, 11.224, 19.852], [-0.621, 9.364, 19.617], [1.456, 11.587, 17.112], [-0.648, 13.47, 16.895], [1.45, 15.684, 19.898], [-0.623, 13.84, 19.644], [1.443, 16.038, 17.169], [-0.598, 17.942, 16.868], [1.444, 20.208, 19.87], [-0.624, 18.358, 19.606], [1.453, 20.569, 17.138], [-0.041, 0.037, 14.129], [2.09, 4.539, 14.138], [-0.271, 2.857, 14.134], [1.791, 7.344, 14.181], [-0.533, 5.651, 14.169], [-2.881, 3.966, 14.145], [1.537, 10.175, 14.182], [-0.803, 8.486, 14.114], [-3.124, 6.794, 14.192], [-1.077, 11.282, 14.154], [-3.43, 9.599, 14.156], [-5.754, 7.912, 14.146], [-1.297, 14.101, 14.148], [-3.654, 12.415, 14.152], [-6.018, 10.728, 14.196], [-3.91, 15.225, 14.189], [-3.209, 16.688, 11.791], [-5.291, 12.188, 11.791], [0.694, 1.5, 11.791], [2.775, 6.0, 11.791], [0.434, 4.313, 11.791], [-1.908, 2.625, 11.791], [2.515, 8.813, 11.791], [0.174, 7.125, 11.791], [-2.168, 5.438, 11.791], [-0.087, 9.938, 11.791], [-2.428, 8.25, 11.791], [-4.77, 6.563, 11.791], [-0.347, 12.751, 11.791], [-2.689, 11.063, 11.791], [-5.03, 9.376, 11.791], [-2.949, 13.876, 11.791], [-2.255, 15.376, 9.433], [-4.337, 10.876, 9.433], [-6.678, 9.188, 9.433], [-4.597, 13.688, 9.433], [1.388, 3.0, 9.433], [-0.954, 1.313, 9.433], [3.469, 7.5, 9.433], [1.128, 5.813, 9.433], [-1.214, 4.125, 9.433], [0.867, 8.626, 9.433], [-1.474, 6.938, 9.433], [-3.816, 5.25, 9.433], [0.607, 11.438, 9.433], [-1.735, 9.75, 9.433], [-4.076, 8.063, 9.433], [-1.995, 12.563, 9.433], [-1.301, 14.063, 7.062], [-3.383, 9.563, 7.062], [-5.724, 7.875, 7.062], [-3.643, 12.376, 7.062], [-5.984, 10.688, 7.062], [0.0, 0.0, 7.062], [-3.903, 15.188, 7.062], [2.082, 4.5, 7.062], [-0.26, 2.813, 7.062], [1.821, 7.313, 7.062], [-0.52, 5.625, 7.062], [-2.862, 3.938, 7.062], [1.561, 10.126, 7.062], [-0.781, 8.438, 7.062], [-3.122, 6.75, 7.062], [-1.041, 11.251, 7.062]]}}, {"contact_thickness": "5 planes", "contact_strains": [0.0016, -0.0251], "area_A2": 112.41, "weight": 0.5, "values": {"electron_barrier_eV": 0.679, "hole_barrier_eV": 0.866, "work_function_of_slab_underside_eV": 4.532, "vacuum_level_change_on_adding_sheet_eV": -0.394, "rigid_work_of_separation_J_per_m2": 0.868, "spacing_between_outer_planes_A": 2.729}, "largest_force_eV_per_A": 0.012, "structure_from_learned_potential": {"cell_A": [[4.163, 9.0, 0.0], [-8.326, 9.0, 0.0], [0.0, 0.0, 29.338]], "symbols": ["Sn", "Sn", "Se", "Se", "Sn", "Sn", "Se", "Se", "Sn", "Sn", "Se", "Se", "Sn", "Sn", "Se", "Se", "Sn", "Sn", "Se", "Se", "Sn", "Sn", "Se", "Se", "Ag", "Ag", "Ag", "Ag", "Ag", "Ag", "Ag", "Ag", "Ag", "Ag", "Ag", "Ag", "Ag", "Ag", "Ag", "Ag", "Ag", "Ag", "Ag", "Ag", "Ag", "Ag", "Ag", "Ag", "Ag", "Ag", "Ag", "Ag", "Ag", "Ag", "Ag", "Ag", "Ag", "Ag", "Ag", "Ag", "Ag", "Ag", "Ag", "Ag", "Ag", "Ag", "Ag", "Ag", "Ag", "Ag", "Ag", "Ag", "Ag", "Ag", "Ag", "Ag", "Ag", "Ag", "Ag", "Ag", "Ag", "Ag", "Ag", "Ag", "Ag", "Ag", "Ag", "Ag", "Ag", "Ag", "Ag", "Ag", "Ag", "Ag", "Ag", "Ag", "Ag", "Ag", "Ag", "Ag", "Ag", "Ag", "Ag", "Ag"], "positions_A": [[-6.76, 16.355, 19.36], [-4.678, 18.652, 22.31], [-6.766, 16.794, 22.072], [-4.687, 19.002, 19.566], [-6.771, 20.882, 19.311], [-4.683, 23.131, 22.331], [-6.767, 21.282, 22.049], [-4.682, 23.5, 19.6], [-6.777, 25.321, 19.318], [-4.697, 27.656, 22.293], [-6.768, 25.79, 22.036], [-4.687, 28.001, 19.546], [-2.616, 11.879, 19.302], [-0.541, 14.128, 22.338], [-2.607, 12.273, 22.056], [-0.548, 14.467, 19.611], [-2.581, 16.37, 19.31], [-0.522, 18.654, 22.295], [-2.601, 16.794, 22.047], [-0.52, 18.993, 19.553], [-2.608, 20.88, 19.284], [-0.514, 23.145, 22.325], [-2.593, 21.293, 22.035], [-0.502, 23.511, 19.592], [-0.03, 0.036, 16.694], [2.074, 4.519, 16.662], [-0.267, 2.841, 16.591], [1.787, 7.349, 16.565], [-0.54, 5.643, 16.642], [-2.873, 3.954, 16.631], [1.537, 10.151, 16.581], [-0.815, 8.472, 16.666], [-3.145, 6.784, 16.561], [-1.066, 11.27, 16.608], [-3.431, 9.577, 16.651], [-5.781, 7.898, 16.604], [-1.294, 14.092, 16.663], [-3.628, 12.41, 16.604], [-5.991, 10.722, 16.587], [-3.938, 15.206, 16.621], [-3.209, 16.688, 14.22], [-5.291, 12.188, 14.22], [0.694, 1.5, 14.22], [2.775, 6.0, 14.22], [0.434, 4.313, 14.22], [-1.908, 2.625, 14.22], [2.515, 8.813, 14.22], [0.174, 7.125, 14.22], [-2.168, 5.438, 14.22], [-0.087, 9.938, 14.22], [-2.428, 8.25, 14.22], [-4.77, 6.563, 14.22], [-0.347, 12.751, 14.22], [-2.689, 11.063, 14.22], [-5.03, 9.376, 14.22], [-2.949, 13.876, 14.22], [-2.255, 15.376, 11.82], [-4.337, 10.876, 11.82], [-6.678, 9.188, 11.82], [-4.597, 13.688, 11.82], [1.388, 3.0, 11.82], [-0.954, 1.313, 11.82], [3.469, 7.5, 11.82], [1.128, 5.813, 11.82], [-1.214, 4.125, 11.82], [0.867, 8.626, 11.82], [-1.474, 6.938, 11.82], [-3.816, 5.25, 11.82], [0.607, 11.438, 11.82], [-1.735, 9.75, 11.82], [-4.076, 8.063, 11.82], [-1.995, 12.563, 11.82], [-1.301, 14.063, 9.414], [-3.383, 9.563, 9.414], [-5.724, 7.875, 9.414], [-3.643, 12.376, 9.414], [-5.984, 10.688, 9.414], [0.0, 0.0, 9.414], [-3.903, 15.188, 9.414], [2.082, 4.5, 9.414], [-0.26, 2.813, 9.414], [1.821, 7.313, 9.414], [-0.52, 5.625, 9.414], [-2.862, 3.938, 9.414], [1.561, 10.126, 9.414], [-0.781, 8.438, 9.414], [-3.122, 6.75, 9.414], [-1.041, 11.251, 9.414], [-0.347, 12.751, 7.0], [-2.428, 8.25, 7.0], [-4.77, 6.563, 7.0], [-2.689, 11.063, 7.0], [-5.03, 9.376, 7.0], [-3.209, 16.688, 7.0], [-2.949, 13.876, 7.0], [-5.291, 12.188, 7.0], [0.694, 1.5, 7.0], [2.775, 6.0, 7.0], [0.434, 4.313, 7.0], [-1.908, 2.625, 7.0], [2.515, 8.813, 7.0], [0.174, 7.125, 7.0], [-2.168, 5.438, 7.0], [-0.087, 9.938, 7.0]]}, "structure_after_dft": {"cell_A": [[4.163, 9.0, 0.0], [-8.326, 9.0, 0.0], [0.0, 0.0, 29.338]], "symbols": ["Sn", "Sn", "Se", "Se", "Sn", "Sn", "Se", "Se", "Sn", "Sn", "Se", "Se", "Sn", "Sn", "Se", "Se", "Sn", "Sn", "Se", "Se", "Sn", "Sn", "Se", "Se", "Ag", "Ag", "Ag", "Ag", "Ag", "Ag", "Ag", "Ag", "Ag", "Ag", "Ag", "Ag", "Ag", "Ag", "Ag", "Ag", "Ag", "Ag", "Ag", "Ag", "Ag", "Ag", "Ag", "Ag", "Ag", "Ag", "Ag", "Ag", "Ag", "Ag", "Ag", "Ag", "Ag", "Ag", "Ag", "Ag", "Ag", "Ag", "Ag", "Ag", "Ag", "Ag", "Ag", "Ag", "Ag", "Ag", "Ag", "Ag", "Ag", "Ag", "Ag", "Ag", "Ag", "Ag", "Ag", "Ag", "Ag", "Ag", "Ag", "Ag", "Ag", "Ag", "Ag", "Ag", "Ag", "Ag", "Ag", "Ag", "Ag", "Ag", "Ag", "Ag", "Ag", "Ag", "Ag", "Ag", "Ag", "Ag", "Ag", "Ag"], "positions_A": [[-6.76, 16.368, 19.327], [-4.677, 18.648, 22.264], [-6.766, 16.795, 22.038], [-4.687, 19.015, 19.52], [-6.78, 20.905, 19.28], [-4.684, 23.114, 22.294], [-6.77, 21.274, 22.022], [-4.679, 23.491, 19.56], [-6.773, 25.352, 19.298], [-4.694, 27.642, 22.262], [-6.769, 25.782, 22.016], [-4.692, 28.001, 19.52], [-2.628, 11.894, 19.282], [-0.535, 14.113, 22.301], [-2.608, 12.27, 22.038], [-0.544, 14.464, 19.571], [-2.572, 16.385, 19.284], [-0.526, 18.633, 22.278], [-2.608, 16.792, 22.025], [-0.522, 18.993, 19.542], [-2.604, 20.904, 19.262], [-0.51, 23.128, 22.291], [-2.595, 21.284, 22.011], [-0.501, 23.506, 19.558], [-0.037, 0.04, 16.602], [2.063, 4.52, 16.583], [-0.275, 2.841, 16.54], [1.782, 7.347, 16.52], [-0.544, 5.653, 16.586], [-2.877, 3.959, 16.566], [1.529, 10.158, 16.535], [-0.82, 8.478, 16.581], [-3.148, 6.79, 16.521], [-1.073, 11.276, 16.552], [-3.435, 9.589, 16.575], [-5.782, 7.902, 16.548], [-1.302, 14.101, 16.593], [-3.641, 12.409, 16.548], [-6.004, 10.726, 16.541], [-3.943, 15.21, 16.567], [-3.209, 16.688, 14.188], [-5.291, 12.188, 14.188], [0.694, 1.5, 14.188], [2.775, 6.0, 14.188], [0.434, 4.313, 14.188], [-1.908, 2.625, 14.188], [2.515, 8.813, 14.188], [0.174, 7.125, 14.188], [-2.168, 5.438, 14.188], [-0.087, 9.938, 14.188], [-2.428, 8.25, 14.188], [-4.77, 6.563, 14.188], [-0.347, 12.751, 14.188], [-2.689, 11.063, 14.188], [-5.03, 9.376, 14.188], [-2.949, 13.876, 14.188], [-2.255, 15.376, 11.823], [-4.337, 10.876, 11.823], [-6.678, 9.188, 11.823], [-4.597, 13.688, 11.823], [1.388, 3.0, 11.823], [-0.954, 1.313, 11.823], [3.469, 7.5, 11.823], [1.128, 5.813, 11.823], [-1.214, 4.125, 11.823], [0.867, 8.626, 11.823], [-1.474, 6.938, 11.823], [-3.816, 5.25, 11.823], [0.607, 11.438, 11.823], [-1.735, 9.75, 11.823], [-4.076, 8.063, 11.823], [-1.995, 12.563, 11.823], [-1.301, 14.063, 9.457], [-3.383, 9.563, 9.457], [-5.724, 7.875, 9.457], [-3.643, 12.376, 9.457], [-5.984, 10.688, 9.457], [0.0, 0.0, 9.457], [-3.903, 15.188, 9.457], [2.082, 4.5, 9.457], [-0.26, 2.813, 9.457], [1.821, 7.313, 9.457], [-0.52, 5.625, 9.457], [-2.862, 3.938, 9.457], [1.561, 10.126, 9.457], [-0.781, 8.438, 9.457], [-3.122, 6.75, 9.457], [-1.041, 11.251, 9.457], [-0.347, 12.751, 7.082], [-2.428, 8.25, 7.082], [-4.77, 6.563, 7.082], [-2.689, 11.063, 7.082], [-5.03, 9.376, 7.082], [-3.209, 16.688, 7.082], [-2.949, 13.876, 7.082], [-5.291, 12.188, 7.082], [0.694, 1.5, 7.082], [2.775, 6.0, 7.082], [0.434, 4.313, 7.082], [-1.908, 2.625, 7.082], [2.515, 8.813, 7.082], [0.174, 7.125, 7.082], [-2.168, 5.438, 7.082], [-0.087, 9.938, 7.082]]}}], "notes_on_the_results": {"known_limit": "For monolayer SnSe on Ag(111), the barriers depend on where in the sheet its HSE06 edges are lined up. If r²SCAN+rVV10's potential is read at the face that is away from the contact, in place of the innermost atoms, the electron barrier is about 0.13 eV higher, and the hole barrier as much lower, which is 8% of the sheet's gap. Which reading is the better is untested here, so that is an uncertainty, and not a correction. Both come from the same runs of our DFT code, and differ because the contact doesn't shift the potential evenly through the sheet.", "notes": ["some of the sheet's atoms lie about a bond's length from the contact's, so mixed states may lie in its gap"]}, "run_times": ["starting structure from the learned potential PET-MAD, 2 runs (88 to 104 atoms): 31 to 38 s each on 16 vCPUs (AMD EPYC, Intel Xeon).", "r²SCAN+rVV10 relaxation in our DFT code (88 atoms): 619 s on 16 vCPUs (AMD EPYC).", "r²SCAN+rVV10 single point in our DFT code, 2 runs (88 to 104 atoms): 194 to 275 s each on 60 vCPUs (Intel Xeon).", "r²SCAN+rVV10 single points on the whole and its two parts in our DFT code (88 atoms): 311 s on 16 vCPUs (AMD EPYC).", "r²SCAN+rVV10 relaxation in our DFT code (104 atoms): 477 s on 60 vCPUs (Intel Xeon).", "r²SCAN+rVV10 single points on the whole and its two parts in our DFT code (104 atoms): 341 s on 60 vCPUs (AMD EPYC)."]}